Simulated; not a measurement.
{"formula": "Ca3Al2Si3O12", "space_group": "Ia-3d", "property": "the elastic constants, and the bulk, shear and Young's moduli, in a hybrid", "method": {"name": "small strains in a hybrid, starting from the crystal as relaxed in r²SCANh", "program": "dft", "run_in": "r²SCANh", "as_run": ["The DFT code strained the relaxed crystal in r²SCANh. Its stresses are corrected for a coarse k-mesh by runs of r²SCAN."], "in_general": "The crystal is strained slightly along each independent direction, in the hybrid that relaxed it and its own magnetic order. Each cell's atoms are relaxed on a coarse k-mesh, and r²SCAN's change of stress on a fine one corrects for that, except in a magnetic or correlated insulator, or where a strain nearly closes r²SCAN's gap. The moduli are Hill's means at 0 K. The DFT code relaxes the crystal and each strained cell's atoms, and gives the stresses. Our own scripts combine them and fit the constants."}, "notes": ["The DFT code strained the relaxed crystal in r²SCANh. Its stresses are corrected for a coarse k-mesh by runs of r²SCAN."], "values": {"bulk_modulus_in_GPa": 175, "shear_modulus_in_GPa": 111, "Young's_modulus_in_GPa": 275}, "structure": {"cell": {"a": 11.821}, "sites": [["Ca", "24c", 0.125, 0, 0.25], ["Al", "16a", 0, 0, 0], ["Si", "24d", 0.375, 0, 0.25], ["O", "96h", 0.0383, 0.045, 0.6512]], "relaxed_in": "r²SCANh", "starting_structure": "a measured one from the Crystallography Open Database"}, "notes_on_the_results": {"notes": ["Elastic constants in GPa (atoms relaxed under strains of about 1%): C₁₁ = 333, C₁₂ = 95.5, C₄₄ = 106.", "A polycrystal, by Hill's mean: bulk modulus 175 GPa, shear modulus 111 GPa, Young's modulus 275 GPa, Poisson's ratio 0.24.", "Held at the hybrid's lattice and not its own, and with its atoms relaxed, r²SCAN gives a bulk modulus of 176 GPa and a shear modulus of 110 GPa."]}, "run_times": {"this_calculation": ["r²SCAN relaxation in a fixed cell for the elastic constants, 3 runs (80 atoms, 3×3×3 k-mesh): from 15 s (3 steps) to 86 s (5 steps) on 16 vCPUs, summing to 2.2 min.", "r²SCANh relaxation in a fixed cell for the elastic constants, 2 runs (80 atoms, 2 k-points): 18 s (3 steps) and 59 s (2 steps) on 16 vCPUs.", "r²SCAN single point for the elastic constants, 2 runs (80 atoms, 2 k-points): 13 to 14 s each on 4 vCPUs (Intel Xeon).", "r²SCAN single point for the elastic constants, 2 runs (80 atoms, 3×3×3 k-mesh): 10 to 40 s each on 16 vCPUs.", "Together these used 71 vCPU-minutes."]}}